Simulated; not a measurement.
{"fragment": "Ir(C2H4)", "formula": "IrC2H4", "face": "Ir(211)", "about": "Part of a network of reactions for the thermal atomic layer deposition of Ir on itself. The slab was cut from the crystal at rev-vdW-DF2's lattice (a = 3.859 Å), and is 8.5 Å thick, with its lowest 50% of atoms held. It has (111) terraces three atoms wide, between (100) steps. In rev-vdW-DF2's tests of this slab with Cl, CO and an adatom, a finer k-mesh than the energies' moved an energy of adsorption by up to 0.008 eV (0.4%), a wider cell (where the site was the same) by 0.009 eV (0.5%), and more held layers by 0.02 eV (1.2%), where the percentages are of those energies' mean size.", "method": "Plane-wave PAW DFT. rev-vdW-DF2 made the structures and vibrations, from starts that learned potentials proposed, and r²SCAN+rVV10, optB88-vdW and RPBE are single points on those structures. optB88-vdW is close kin to rev-vdW-DF2, so their agreement shows little, and RPBE has no dispersion, so it binds large fragments too weakly. A star marks what is adsorbed. Each fragment is alone in its cell on a clean face, where a film that grows is crowded and rough. Energies are electronic, with no zero-point energy unless they say so. The slab is Ir72, with its lowest 36 atoms held, in a cell of 1.09 nm² by 25 Å, with a dipole correction. Its k-mesh is 2×2 shifted for structures and 3×3 shifted for energies, which are extrapolated from a Gaussian smearing of 0.2 eV. Each energy had a search for lower electronic states. rev-vdW-DF2's also tested for a magnet, and the other methods have spin only where it found one. Free molecules and solids were relaxed in rev-vdW-DF2 too, in cells and meshes of their own, and each method has one cutoff for them and the slab. Atoms count as bonded within 1.22 times the sum of their covalent radii plus 0.1 Å, and hollows of different stacking aren't told apart. Wavenumbers are with the slab held still, so by the reduced mass the stretch of a bond to one of its atoms is too low, by up to about half where that atom is much the lighter.", "search": "The learned potential PET-MAD relaxed 112 starts, which were made by docking it at random sites. It then tried 64 changes to the lowest. Another learned potential relaxed 144 more starts. DFT relaxed 4 of the proposed structures.", "known_errors": ["Against 9 binding energies of H, O and small molecules on Ru, Rh and Ir, derived from measurements, the mean absolute error was 0.33 eV (29% of the mean size) in rev-vdW-DF2, 0.49 (43%) in r²SCAN+rVV10, 0.33 (29%) in optB88-vdW and 0.29 (25%) in RPBE. In rev-vdW-DF2, all of them were too strong. RPBE's error is mostly that of NH₃ and two alkanes, which it binds too weakly or not at all. In rev-vdW-DF2, 7 differences between them of over 0.2 eV (0.61 on average) were 25% off, and 100% had the right sign. So rev-vdW-DF2 missed our pass mark (0.2 eV and 25%, with differences under 50% off and 85% right in sign). Trends between faces are barely tested. No measured case had a halogen, a precursor or a large ligand, or was on Mo or a compound.", "In all 26 whole reactions that were checked against tabulated enthalpies (of metal halides, carbonyls and RuO₄), all four methods put the way from the gaseous precursor to the film too far uphill, by a mean 1.6 to 1.9 eV a molecule (47% to 57% of the mean size). Their spread doesn't show this error, and how it's shared among the steps is unknown.", "A random 75 early fragments were searched again, about three times as hard and from another seed. In rev-vdW-DF2 that found a state over 0.1 eV lower (3% of a mean formation energy) in 6 of them, by at most 0.8 eV. The larger ones among them had had about 50 to 65 starts on PET-MAD, where later ones have 112."], "first_starts_that_became_something_else_on_PET-MAD": {"IrH(CH2CH)*": 3, "IrH(CH2C)* + H*": 1, "IrH(CH2)(CH)*": 1, "IrH2* + CH2C*": 1, "others": 1}, "formation_energy_eV": {"reaction": "Ir(solid) + 2 CH4(g) → Ir(C2H4)* + 2 H2(g)", "rev-vdW-DF2": 0.81, "r²SCAN+rVV10": 0.8, "optB88-vdW": 0.79, "RPBE": 1.35, "range": "0.56 eV, 60% of their mean size (0.02 eV without RPBE)", "signs": "agree"}, "in_rev-vdW-DF2": {"bonded": "Ir to 5 Ir", "bonds_to_the_slab_Å": {"Ir1–Ir(s)": [2.56, 2.56, 2.65, 2.65, 2.75]}, "own_bonds_Å": {"Ir1–C2": 2.11, "C2–H3": 1.09, "C2–H4": 1.09, "Ir1–C5": 2.15, "C2–C5": 1.43, "C5–H6": 1.09, "C5–H7": 1.09}, "bader_charge_e": 0.09, "bader_charges_e": {"Ir1": 0.14, "C2": -0.13, "H3": 0.05, "H4": 0.05, "C5": -0.12, "H6": 0.04, "H7": 0.04}, "work_function_eV": {"clean": 5.53, "with_it": 5.02}, "d_band_centre_of_the_bonded_atoms_when_clean_eV": -2.1, "largest_move_of_a_slab_atom_Å": 0.08, "wavenumbers_cm-1": "46 83 97 129 131 141 411 479 662 771 826 926 942 1170 1176 1401 1455 3008 3023 3082 3107", "poses_and_their_eV_above_it_on_the_structures_mesh": [["Ir to 5 Ir", 0.0], ["Ir to 5 Ir; C to 1 Ir", 0.26], ["Ir to 5 Ir; C to 1 Ir", 0.57]], "structure_Å": "Ir1 0.00 0.00 0.78; C2 0.53 0.65 2.71; H3 0.19 1.68 2.86; H4 1.60 0.51 2.87; C5 -0.37 -0.45 2.85; H6 -1.42 -0.27 3.11; H7 0.00 -1.44 3.11; Ir(s) -0.98 1.02 -1.36; Ir(s) 1.19 -0.75 -1.36; Ir(s) 1.49 1.83 -0.64; Ir(s) -0.29 -2.53 0.03; Ir(s) -2.42 -0.79 0.03"}, "run_times": ["a search for a fragment's poses with the learned potential PET-MAD (79 atoms): 850 s on 16 vCPUs (Intel Xeon).", "relaxations with a learned potential, and not DFT (79 atoms): 13 s on one shared H100.", "rev-vdW-DF2 relaxation of a slab, 5 runs (72 to 79 atoms): 37 to 448 s each on 16 vCPUs (AMD EPYC, Intel Xeon).", "rev-vdW-DF2 single point on a slab, with a search for lower electronic states, 3 runs (72 to 79 atoms): 23 to 314 s each on 16 vCPUs (AMD EPYC).", "r²SCAN+rVV10 single point on a slab, with a search for lower electronic states, 2 runs (72 to 79 atoms): 120 to 303 s each on 16 vCPUs (AMD EPYC, Intel Xeon).", "optB88-vdW single point on a slab, with a search for lower electronic states, 2 runs (72 to 79 atoms): 48 to 51 s each on 16 vCPUs (AMD EPYC).", "RPBE single point on a slab, with a search for lower electronic states, 2 runs (72 to 79 atoms): 37 to 55 s each on 16 vCPUs (AMD EPYC).", "rev-vdW-DF2 force constants of an adsorbate by finite differences in the DFT code, 2 runs (79 atoms): 335 to 413 s each on 16 vCPUs (AMD EPYC)."]}